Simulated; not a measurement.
{"formula": "Bi2O2(SO3)", "space_group": "P1", "property": "electronic permittivity and Born charges", "method": {"name": "HSE06 perturbation theory, with the ions held, on the structure from r²SCAN", "program": "dft", "known_error": "In our tests of HSE06 on 19 crystals without moments, the electronic permittivity was typically 2% from the measured one, and at worst 35% too low."}, "notes": ["The indices and the reflectance, at normal incidence, hold well below the gap and above the vibrations, and the polarisability is by Clausius and Mossotti's relation. A single permittivity is a mean over directions, and the single index and the reflectance follow from the mean electronic permittivity. The principal indices are listed lowest first, and the birefringence is their spread.", "Tensors have x along a and y in the plane of a and b, and a Born tensor is that of the atom at its site's listed position, with a row for each direction of the field. An element's sites are numbered in the structure's order.", "The structure's stability wasn't tested in HSE06.", "The values leave out spin–orbit coupling.", "The remaining notes are on the crystal's structure and ground state.", "With spin–orbit coupling a gap in r²SCAN is usually too narrow, so it needn't be nearer the real one than the gap without."], "structure": {"cell": {"a": 4.154, "b": 4.244, "c": 6.966, "alpha": 105.49, "beta": 99.94, "gamma": 91.96}, "sites": [["Bi", "1a", 0, 0, 0], ["Bi", "1a", 0.4468, 0.3031, 0.6461], ["S", "1a", 0.7728, 0.5713, 0.3531], ["O", "1a", 0.1379, 0.5208, 0.3791], ["O", "1a", 0.5254, 0.8237, 0.8094], ["O", "1a", 0.644, 0.3762, 0.128], ["O", "1a", 0.7464, 0.9236, 0.355], ["O", "1a", 1.0029, 0.3303, 0.8113]], "relaxed_in": "r²SCAN", "starting_structure": "a calculated one from the Alexandria database"}, "values": {"electronic_permittivity": 4.82, "refractive_index": 2.2, "principal_refractive_indices": [2.111, 2.216, 2.256], "birefringence": 0.145, "reflectance_below_the_gap": 0.14, "electronic_polarisability_Å3_per_formula_unit": 15.5, "electronic_permittivity_tensor": [[4.95, 0.02, -0.23], [0.02, 4.92, -0.11], [-0.23, -0.11, 4.59]], "born_charges_e": [{"site": "Bi1", "mean": 4.24, "tensor": [[4.34, 0.08, -0.16], [0.09, 4.36, -0.17], [-0.23, 0.2, 4.01]]}, {"site": "Bi2", "mean": 4.78, "tensor": [[5.31, -0.25, -0.12], [-0.19, 4.9, -0.1], [-0.35, -0.32, 4.14]]}, {"site": "S", "mean": 3.09, "tensor": [[3.0, -0.69, 0.17], [-0.63, 3.42, 0.75], [0.85, 0.84, 2.84]]}, {"site": "O1", "mean": -2.18, "tensor": [[-3.16, 0.52, -0.56], [0.71, -1.54, 0.19], [-0.82, 0.25, -1.85]]}, {"site": "O2", "mean": -2.68, "tensor": [[-2.59, -0.09, -0.44], [-0.24, -3.39, -0.7], [-0.47, -0.45, -2.06]]}, {"site": "O3", "mean": -2.32, "tensor": [[-1.89, 0.2, 0.18], [0.27, -1.71, -0.86], [0.3, -0.85, -3.36]]}, {"site": "O4", "mean": -2.11, "tensor": [[-1.4, 0.42, 0.48], [0.04, -3.27, 0.13], [0.46, -0.25, -1.67]]}, {"site": "O5", "mean": -2.81, "tensor": [[-3.6, -0.19, 0.45], [-0.05, -2.78, 0.75], [0.26, 0.58, -2.05]]}]}, "ground_state": {"method": "r²SCAN", "program": "dft", "energy_above_hull_meV_per_atom": 102, "magnetic_order": "none"}, "notes_on_the_results": {"notes": ["The field's first k-mesh was too coarse, so HSE06's response is from a finer one.", "The remaining notes are on the crystal's structure and ground state.", "Without spin–orbit coupling, a wide gap in r²SCAN of an oxide of Bi is typically within about 10% of the measured edge of absorption."]}, "run_times": {"this_property": ["HSE06 single point (8 atoms, 24 k-points): 9 s on 16 vCPUs (AMD EPYC).", "HSE06 DFPT permittivity and Born charges with their ground state, 2 runs (8 atoms): 2.5 min (24 k-points) and 19 min (96 k-points, 128-point k-mesh for the field's response in a reduced basis, 384-point k-mesh for the sum of the electric susceptibility, 18-point k-mesh for the exact exchange in that response) on 16 vCPUs (AMD EPYC).", "Together these used 5.7 vCPU-hours."]}}